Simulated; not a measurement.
{"formula": "BiCd2FeO6", "space_group": "P2_1/c", "property": "relaxed structure and formation energy", "method": {"name": "r²SCAN+U (U = 2.5 eV on Fe)", "program": "dft", "known_error": "On oxides and halides with a U in our tests, it missed measured formation enthalpies by 0.03 eV per atom and volumes by 1% on average. Its competing phases and elements may have used any of our builds. Put on one zero, their energies agreed within 0.13 meV per atom in nine of ten, but about one magnetic run in fifty ended in another state."}, "notes": ["A learned potential took the relaxation's first steps, and DFT finished it. No distortion of lower symmetry was looked for, except any that an order of spins or orbitals brings, so the crystal may be unstable against one.", "The values with spin–orbit coupling rest on a further run, with no atom moved and the spins started along c. All the others leave it out. In our tests on four compounds of Pb, formation energies lay 0.12 eV per atom below measured enthalpies on average without the coupling, and 0.03 below with it.", "The hull is built from a list of measured and predicted phases of these elements, in the same method. Most of those were relaxed by a learned potential and then loosely by DFT, which in a few left the potential's cell as it was.", "The energies of the metals with a U, and of O₂, F₂ and Cl₂, each have a shift that is fitted to measured formation enthalpies.", "A label such as O1 counts that element's sites, in the structure's order.", "The formation energy is relative to rhombohedral Bi, hcp Cd, Fe's fitted energy and O₂'s fitted energy.", "Our list of phases has no other structure of this formula, so none was compared.", "Its gap is called direct or indirect in the zone of the magnetic cell, which is twice as large as the crystal's primitive cell and folds its bands.", "In our tests on oxides, the gap in r²SCAN with a U missed measured ones by 0.5 eV on average, and was about as often too wide as too narrow.", "r²SCAN+U can choose the wrong magnetic order, or give one to a crystal that really has none."], "values": {"formation_energy_eV_per_atom": -1.328, "energy_above_hull_meV_per_atom": 15, "band_gap_eV": 0.95, "gap_is_direct": true, "least_direct_gap_eV": 0.95, "density_g_per_cm3": 8.02, "volume_Å3_per_atom": 12.12, "magnetic_order": "antiferromagnetic", "kind_of_order_is_decided_in_this_method": true, "net_moment_μB_per_formula_unit": 0.0, "formation_energy_with_spin_orbit_eV_per_atom": -1.28, "band_gap_with_spin_orbit_eV": 0.97, "dimensions_of_bonding": 3, "is_polar": false, "nearest_neighbours_Å": {"Fe–O": 2.0, "Bi–O": 2.1, "Cd–O": 2.25}, "neighbours": {"Bi": "6 O (2 at 2.10, 2 at 2.11 and 2 at 2.13 Å) [BiO₆ octahedron, angles 87 to 93°]", "Cd": "8 O at 2.25 to 2.88 Å [2 more O at 3.34 to 3.43 Å]", "Fe": "6 O (2 at 2.00, 2 at 2.01 and 2 at 2.07 Å) [FeO₆ octahedron]", "O1": "1 Fe at 2.07 Å, 1 Bi at 2.13 Å and 2 Cd at 2.25 and 2.34 Å", "O2": "1 Fe at 2.01 Å, 1 Bi at 2.10 Å and 3 Cd (1 at 2.26, 1 at 2.60 and 1 at 2.88 Å)", "O3": "1 Fe at 2.00 Å, 1 Bi at 2.11 Å and 3 Cd (1 at 2.27, 1 at 2.62 and 1 at 2.81 Å)"}, "shortest_distances_of_other_pairs_Å": {"Cd–Fe": 3.2, "Bi–Cd": 3.22, "Cd–Cd": 3.81, "Bi–Fe": 3.91}, "lowest_mixture_of_other_formulas": [{"formula": "Bi2Cd4O9", "space_group": "P-3c1", "share_of_atoms": 0.75, "formation_energy_eV_per_atom": -1.223, "structure_is_from": "Alexandria"}, {"formula": "Fe2O3", "space_group": "R-3c", "share_of_atoms": 0.25, "formation_energy_eV_per_atom": -1.703, "structure_is_from": "the Materials Project"}], "energy_above_that_mixture_meV_per_atom": 15}, "structure": {"cell": {"a": 5.47, "b": 5.593, "c": 9.588, "beta": 124.26}, "sites": [["Bi", "2a", 0, 0, 0], ["Cd", "4e", 0.2659, 0.0485, 0.7523], ["Fe", "2d", 0.5, 0, 0.5], ["O", "4e", 0.1397, 0.0517, 0.2546], ["O", "4e", 0.2631, 0.6927, 0.0618], ["O", "4e", 0.3724, 0.2044, 0.0604]], "relaxed_in": "r²SCAN+U (U = 2.5 eV on Fe)", "before_relaxation": {"source": "a calculated one from the Alexandria database", "space_group": "P2_1/c", "cell": {"a": 5.555, "b": 5.67, "c": 9.737, "beta": 124.18}, "sites": [["Bi", "2a", 0, 0, 0], ["Cd", "4e", 0.2664, 0.0478, 0.7527], ["Fe", "2d", 0.5, 0, 0.5], ["O", "4e", 0.1389, 0.054, 0.2553], ["O", "4e", 0.2663, 0.6918, 0.0634], ["O", "4e", 0.3745, 0.2066, 0.0617]]}}, "notes_on_the_results": {"notes": ["Through its 6 O, Bi shares faces with 2 Cd, edges with 4 Cd, and corners with 2 Cd and 6 Fe. Through its 8 O, Cd shares faces with 1 Bi and 1 Fe, edges with 2 Bi, 4 Cd and 2 Fe, and corners with 1 Bi, 6 Cd and 1 Fe. Through its 6 O, Fe shares faces with 2 Cd, edges with 4 Cd, and corners with 6 Bi and 2 Cd.", "Occupations of the d shells' natural orbitals, out of 1 for each spin, with U = 2.5 eV on Fe: Fe, majority 1.00 × 3, 0.98 × 2 and minority 0.26, 0.25, 0.10, 0.09 × 2."]}, "run_times": {"relaxation_and_ground_state": ["The learned potential PET-OMat, first guess at the structure, which DFT may not use (20 atoms): 12 s on 4 vCPUs (AMD EPYC).", "r²SCAN+U single point, 4 runs (20 atoms): from 24 s (72 k-points, light settings) to 34 s (36 k-points, spin-polarised) on 4 vCPUs (Intel Xeon), summing to 2.0 min.", "r²SCAN+U single point, 13 runs (spin-polarised): from 17 s (20 atoms, 96 k-points, light settings) to 83 s (40 atoms, 90 k-points) on 16 vCPUs, summing to 6.8 min.", "r²SCAN+U search for the lowest filling of the orbitals (20 atoms, 12 k-points, spin-polarised, light settings): 47 s on 4 vCPUs (Intel Xeon).", "r²SCAN+U relaxation, 2 runs (spin-polarised): 41 s (20 atoms, 72 k-points, 6 steps) and 65 s (40 atoms, 36 k-points, 4 steps) on 16 vCPUs (Intel Xeon).", "r²SCAN+U single point with band energies, 3 runs (40 atoms, spin-polarised): from 50 s (36 k-points, bands at 13 k-points) to 4.9 min (90 k-points, bands at 174 k-points) on 16 vCPUs (Intel Xeon), summing to 6.9 min.", "r²SCAN+U+SOC single point with band energies (40 atoms, 36 k-points, bands at 13 k-points): 3.1 min on 16 vCPUs (Intel Xeon).", "Together these used 5.2 vCPU-hours."]}}